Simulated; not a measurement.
{"formula": "Mg4Rh2Bi5", "space_group": "P2/m", "property": "optical response and colour of a metal", "method": {"name": "r²SCAN", "program": "dft", "known_error": "In our tests on 21 metals, its reflectance near 633 nm missed the measured one by 4 percentage points in the median, but by 19 to 28 in copper, TiN and AuAl₂, and in an earlier test by 38 in VN."}, "notes": ["The spectrum is that of independent particles, without local fields or spin–orbit coupling. The free electrons' damping isn't calculated, but taken as 0.1 eV. The transitions between bands are smeared by 0.1 eV, and their lifetimes, which would smooth peaks and dips, are left out.", "A reflectance is a flat surface's at normal incidence, and the colour is that of its mirror reflection in daylight. They and ε are means over polarisations. The film is free-standing and has that mean ε, and the sunlight is AM1.5G. The sphere is far smaller than the wavelength, and a value for a range is a mean over photon energy.", "The lowest plasmon is taken as the first energy at which ε₁ rises through zero with an ε₂ under 2, or under 5 if that zero is sharp. The strongest peak of energy loss can lie far higher. Over 8 eV ε₁ often grazes zero, so the plasmon can be many eV wide, and another zero could have counted. Its energy hasn't been tested against measurement."], "values": {"unscreened_plasma_energy_of_free_electrons_eV": 5.65, "least_unscreened_plasma_energy_over_polarisations_eV": 3.3, "polarisation_of_plasmon_and_onset": "in the direction in which the crystal conducts best", "lowest_plasmon_eV": 13.77, "interband_onset_eV": null, "reflectance_percent": {"450 nm": 59, "550 nm": 68, "633 nm": 71, "650 nm": 72}, "permittivity_at_633_nm": {"ε1": -12, "ε2": 17}, "interband_ε2": {"0.5 eV": 62, "0.75 eV": 48, "1 eV": 35, "1.25 eV": 28, "1.5 eV": 26, "2 eV": 16, "3 eV": 11, "5 eV": 6.4}, "plasmonic_quality_−ε1/ε2_at_633_nm": 0.72, "colour_CIELAB": {"L*": 86, "a*": 0, "b*": 7, "C*": 7}, "sunlight_absorbed_by_an_opaque_piece_percent": 29, "daylight_through_a_10_nm_film_percent": 27, "width_of_hyperbolic_range_eV": 0.0, "absorption_of_a_small_sphere_in_water_um2_per_um3": {"400 to 700 nm": 17, "700 to 1350 nm": 3.3}, "mean_interband_ε2_from_800_to_2500_nm": 38}, "structure": {"cell": {"a": 8.006, "b": 3.326, "c": 10.069, "beta": 98.01}, "sites": [["Mg", "2m", 0.2833, 0, 0.1644], ["Mg", "2m", 0.3369, 0, 0.5548], ["Rh", "2n", 0.4044, 0.5, 0.3577], ["Bi", "1b", 0, 0.5, 0], ["Bi", "2n", 0.048, 0.5, 0.3462], ["Bi", "2n", 0.3819, 0.5, 0.8422]], "relaxed_in": "r²SCAN", "starting_structure": "a calculated one from the Alexandria database"}, "ground_state": {"method": "r²SCAN", "program": "dft", "energy_above_hull_meV_per_atom": 94, "magnetic_order": "none"}, "notes_on_the_results": {"notes": ["The free electrons' plasma energy is 5.65 eV (8.2 along b, 4.2 at 5° from c and 3.3 nearly perpendicular to the bc plane). The plasmon is given for light polarised in the direction in which the crystal conducts best. With the transitions between bands, the lowest plasmon lies at 13.77 eV, where that polarisation's ε₁ rises through zero and ε₂, with the free electrons' part, is 0.71.", "For light polarised in the direction in which the crystal conducts best, the ε₂ of the transitions between bands is already over 1 at 0.3 eV, the lowest energy that is looked at, so no onset is given. A clear window, in which it stays under 1 just above the plasmon, is looked for only where the plasmon lies under 5 eV.", "At 633 nm, by axis, ε is −20 + 6.8i along b, −15 + 24i at 9° from c and −2.6 + 21i nearly perpendicular to the bc plane. Depending on the polarisation, the reflectance runs from 57 to 87%, a contrast of 31 points by the unrounded values.", "The absorption of a small sphere of it in water has no strong, clear peak between 0.5 and 5 eV, but rises to 83 μm² per μm³ by 5 eV. The sphere's plasmon needs ε₁ near −3.5 and a small ε₂."]}, "run_times": {"this_property": ["r²SCAN single point with independent-particle optics (11 atoms, 240 k-points, 120-point k-mesh for the optics, 161 bands, k·p interpolation between the k-points): 52 s on 16 vCPUs (AMD EPYC)."]}}